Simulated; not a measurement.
{"formula": "BaTiO3", "space_group": "P4mm", "property": "self-trapping of a carrier as a small polaron", "of": {"carrier": "electron"}, "method": {"name": "r²SCAN supercell at one k-point, searched from several distortions in PBEsol, with the carrier's self-interaction avoided by taking its energy from an orbital of the distorted, neutral cell and its forces from a run with a twentieth of it, and corrected for the cell's size", "program": "VASP 6.6.1, with our DFT code for the permittivities, and pydefect 0.10.1 for the correction", "known_error": "In 34 cases in oxides and halides, of which only three were free holes, it agreed with measurement on whether a carrier traps itself."}, "notes": ["A starting distortion around a single atom was calculated for Ti, and for no other element.", "The remaining notes are on the crystal's structure and ground state.", "The gap in r²SCAN is typically 20 to 30% too narrow, by our tests."], "caution": "Some of these results are doubtful; see the notes after them.", "values": {"trapping_energy_eV": 0.0}, "structure": {"cell": {"a": 3.972, "c": 4.113}, "sites": [["Ba", "1a", 0, 0, 0], ["Ti", "1b", 0.5, 0.5, 0.4819], ["O", "1b", 0.5, 0.5, 0.0391], ["O", "2c", 0.5, 0, 0.5222]], "relaxed_in": "r²SCAN", "starting_structure": "a measured one from the Crystallography Open Database"}, "ground_state": {"method": "r²SCAN", "program": "our DFT code", "energy_above_hull_meV_per_atom": 0, "magnetic_order": "none"}, "notes_on_the_results": {"notes": ["By its imaginary polar vibration the perfect crystal would distort at 0 K, and these numbers are for the undistorted form.", "The supercell has 60 atoms, and its images lie 9.8 Å apart. In that cell, at one mean-value k-point, away from Γ, VASP relaxed two starting distortions with PBEsol, in which none bound the electron, and then the likeliest of them with r²SCAN. In r²SCAN, at that k-point, the undistorted cell's lowest empty orbital is 92% on Ti and 7% on O, counting only what lies within spheres about the atoms, which would miss much of it if it is s-like.", "No self-trapped electron was found. Held on a single Ti (one with 6 O neighbours), it costs 0.08 eV more than a free electron at the conduction-band bottom, and is on the verge of spreading out. So the trapping energy is given as 0, though that cost is within this method's error. A large polaron, wider than the cell, isn't ruled out.", "Another form of this crystal is 2 meV per atom lower, so this one may be unstable to a distortion that this supercell can't hold."]}, "run_times": {"this_property": ["Our DFT code, r²SCAN single point (5 atoms, 128 k-points): 5 s on 4 vCPUs (AMD EPYC).", "Our DFT code, r²SCAN DFPT Γ-point phonons, permittivity and Born charges with their ground state (5 atoms, 250 k-points, further k-points of its own for the field's response): 31 s on 4 vCPUs (Intel Xeon).", "pydefect, finite-size charge corrections, 2 runs: 2 to 4 s each on 4 vCPUs (AMD EPYC)."]}}